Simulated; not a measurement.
{"formula": "NaLaGa4S8", "space_group": "Fddd", "property": "elastic stiffness", "method": {"name": "r²SCAN, from the stresses under strains of about 1% with the atoms relaxed, at 0 K", "program": "dft", "known_error": "In our tests of r²SCAN on semiconductors and insulators without moments, the bulk modulus was typically 6% from the measured one (167 crystals), and the shear modulus 4%, mostly too high (57)."}, "notes": ["The constants are the independent ones, in Voigt's notation, with x along a and y in the plane of a and b.", "The first three moduli are a polycrystal's, as Hill's means of Reuss's and Voigt's bounds, and they give the sound speeds and the Debye temperature. The hydrostatic bulk modulus is a single crystal's, in the limit of zero pressure. The minimum conductivity is Cahill's estimate of what vibrations alone would carry in the same solid fully disordered, at high temperature, and isn't the crystal's.", "An elastically stable crystal can still have unstable vibrations.", "The remaining notes are on the crystal's structure and ground state.", "The gap in r²SCAN is typically 20 to 30% too narrow, by our tests."], "structure": {"origin_choice": 2, "cell": {"a": 12.205, "b": 20.365, "c": 20.518}, "sites": [["Na", "16g", 0.125, 0.125, 0.3719], ["La", "8a", 0.125, 0.125, 0.125], ["La", "8b", 0.125, 0.125, 0.625], ["Ga", "32h", 0.0855, 0.3047, 0.2501], ["Ga", "32h", 0.1244, 0.2612, 0.7522], ["S", "32h", 0.0034, 0.3438, 0.4974], ["S", "32h", 0.0022, 0.0016, 0.0838], ["S", "32h", 0.0042, 0.0019, 0.5834], ["S", "32h", 0.0149, 0.0802, 0.751]], "relaxed_in": "r²SCAN", "starting_structure": "a calculated one from the Materials Project"}, "values": {"bulk_modulus_GPa": 40.2, "shear_modulus_GPa": 24.9, "young_modulus_GPa": 61.8, "poisson_ratio": 0.24, "elastically_stable": true, "elastic_constants_GPa": {"C11": 106, "C12": 21.0, "C13": 19.3, "C22": 82.0, "C23": 24.1, "C33": 55.6, "C44": 17.5, "C55": 22.0, "C66": 30.6}, "density_g_per_cm3": 3.63, "hydrostatic_bulk_modulus_GPa": 39.0, "bulk_modulus_bounds_GPa": [39.0, 41.4], "shear_modulus_bounds_GPa": [23.8, 26.0], "universal_anisotropy_index": 0.52, "bulk_over_shear_modulus": 1.62, "young_moduli_along_x_y_z_GPa": [96.9, 69.9, 46.8], "linear_compressibilities_along_x_y_z_per_TPa": [5.71, 6.91, 13.0], "longitudinal_sound_speed_km_per_s": 4.49, "transverse_sound_speed_km_per_s": 2.62, "mean_sound_speed_km_per_s": 2.9, "debye_temperature_K": 305, "minimum_lattice_thermal_conductivity_W_per_m_K": 0.67}, "ground_state": {"method": "r²SCAN", "program": "dft", "energy_above_hull_meV_per_atom": 0, "magnetic_order": "none"}, "run_times": {"this_property": ["r²SCAN relaxation in a fixed cell for the elastic constants, 7 runs (56 atoms, 16 k-points): from 33 s (5 steps) to 97 s (6 steps) on 16 vCPUs, summing to 8.2 min."]}}